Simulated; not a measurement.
{"formula": "Cs3Bi2Br9", "space_group": "P-3m1", "property": "relaxed structure and ground state", "method": {"name": "PBEsol", "program": "VASP 6.6.1", "in_general": "The crystal is relaxed with density functional theory in VASP, a plane-wave PAW code, using PBEsol, a GGA functional, with spin. DFT starts from a learned potential's guess (PET-MAD or PET-OMat) where that lies near the starting structure, and from the starting structure too where the guess goes far. A few collinear magnetic orders are tried wherever a moment survives, and the relaxation keeps the starting symmetry unless such an order lowers it. All this is at 0 K, for perfectly ordered crystals, without zero-point energy, spin–orbit coupling, a Hubbard U or long-range dispersion forces. VASP gives the energies, forces and stresses, and our own optimiser moves the atoms and the cell, with the stress corrected for the finite cutoff.", "caveats": ["Spin–orbit coupling, which is left out, may narrow this gap. In our tests on 266 insulators with bismuth, pooled over methods from PBE and r²SCAN to hybrids and G₀W₀, it took 0.45 eV off the gap in the median, and up to 1.7."]}, "values": {"volume_Å3_per_atom": 37.98, "density_g_per_cm3": 4.8, "formation_energy_eV_per_atom": -1.246, "band_gap_eV": 2.38, "least_direct_gap_eV": 2.41, "magnetic_order": "none"}, "structure": {"cell": {"a": 7.912, "c": 9.809}, "sites": [["Cs", "1a", 0, 0, 0], ["Cs", "2d", "1/3", "2/3", 0.34], ["Bi", "2d", "1/3", "2/3", 0.8095], ["Br", "3e", 0.5, 0, 0], ["Br", "6i", 0.1649, 0.8351, 0.6603]], "relaxed_in": "PBEsol", "starting_structure": "a measured one from the Crystallography Open Database", "before_relaxation": {"space_group": "P-3m1", "cell": {"a": 7.972, "c": 9.867}, "sites": [["Cs", "1a", 0, 0, 0], ["Cs", "2d", "1/3", "2/3", 0.3331], ["Bi", "2d", "1/3", "2/3", 0.8082], ["Br", "3e", 0.5, 0, 0], ["Br", "6i", 0.1676, 0.8324, 0.6606]]}}, "measured": ["Measured at an unlisted temperature: a = 7.972 Å and c = 9.867 Å (Lazarini, Acta Crystallographica B 33, 2961, 1977; COD 2106376). The relaxed volume is 2.1% smaller. In the measured cell, the relaxed fractional coordinates put every atom within 0.07 Å of its measured place."], "notes_on_the_results": {"notes": ["Relaxed Cs₃Bi₂Br₉: space group P-3m1, 14 atoms in the primitive cell, 37.98 Å³ per atom, 4.80 g/cm³", "Neighbours: Cs1 has 12 Br (6 at 3.96 and 6 at 4.03 Å) [CsBr₁₂ cuboctahedron]. Cs2 has 12 Br (3 at 3.90, 6 at 3.96 and 3 at 4.04 Å) [CsBr₁₂ cuboctahedron]. Bi has 6 Br (3 at 2.73 and 3 at 2.95 Å) [BiBr₆ octahedron, angles 84 to 94°]. Br1 has 2 Bi at 2.95 Å (180° apart) and 4 Cs (2 at 3.96 and 2 at 4.04 Å). Br2 has 1 Bi at 2.73 Å and 4 Cs (1 at 3.90, 2 at 3.96 and 1 at 4.03 Å).", "Formation energy: −1.246 eV per atom, from bcc Cs (space group Im-3m), rhombohedral Bi (space group R-3m) and solid Br₂ (space group Cmce).", "Magnetism: no moments survive from a start with parallel spins.", "Band gap (PBEsol): 2.38 eV, indirect, from a point near k = (0.11, 0.11, 0) to Γ. At their nearest, the two edges' k-points lie 0.18 Å⁻¹ apart. The least direct gap is 2.41 eV, at Γ. Spin–orbit coupling, which is left out, may narrow this gap. In our tests on 266 insulators with bismuth, pooled over methods from PBE and r²SCAN to hybrids and G₀W₀, it took 0.45 eV off the gap in the median, and up to 1.7. Here k is in the reciprocal axes of the conventional cell."]}, "run_times": {"this_calculation": ["VASP, PBEsol single point (14 atoms, 18 k-points, spin-polarised, light settings): 79 s on 16 vCPUs (AMD EPYC).", "The learned potential PET-OMat, finite-difference Hessian to precondition DFT's relaxation, 2 runs (14 atoms): 9 to 11 s each on 4 vCPUs.", "VASP, PBEsol relaxation, 2 runs (14 atoms): 1.9 min (36 k-points, 3 steps) and 3.0 min (18 k-points, 4 steps) on 16 vCPUs.", "VASP, PBEsol single point with band energies (14 atoms, 18 k-points, bands at 59 k-points): 4.0 min on 16 vCPUs (AMD EPYC).", "Together these used 2.8 vCPU-hours."]}}